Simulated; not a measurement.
{"formula": "CaLa2Zn9", "space_group": "R-3m", "property": "orbital make-up of the electronic states", "method": {"name": "r²SCAN, with Löwdin's projections of the states", "program": "our DFT code", "known_error": "In our tests on 61 crystals, our DFT code and VASP agreed within 0.05 eV on a centre and 1 point on a share nine times in ten, but another choice of orbitals often changes a share by 10 to 60% of itself, and typically moves a centre by 0.1 eV, or by 0.3 for an early metal's d and 0.7 for a metal's p."}, "notes": ["Our DFT code projects the states on free atoms' orbitals, made orthogonal by Löwdin's method, and our own script averages over energy, so counts and shares are approximate.", "A shell's centre is the mean energy of the middle 80% of its filled states, over all its element's atoms, and its marks are the means around their 10% and 90% points. Its count includes its share of the bonds, so a formally empty shell has one too.", "In our tests against measurement (in arXiv:1505.05245 and arXiv:2007.11150), r²SCAN put the d states of Zn and Cd 1.6 to 3.2 eV too high.", "Energies are from the Fermi level, and states are counted down to −12 eV, or −17 for La 5d and Zn 3d. A shell may have gaps between its marks, so its centre is a mean and needn't be a level. Weight in a distant band can pull a mark far out, and the centre too.", "Densities of states are of both spins, and are converged to about 5%, except beside narrow peaks and in dips. Those at the Fermi level are averaged over about 0.1 eV, so beside a steep edge they take in its tail.", "The empty d shell of Ca is projected on for the shares, and not for the counts.", "The d shells of Ca and La are wide enough to take in part of the neighbours' states, so their weight in the filled states and at the Fermi level can be too high.", "The f shell of La is empty in the free atom, so its count is mixed in from other states, and its weight in the filled states and at the Fermi level depends much on the projection."], "caution": "Some of these results are doubtful; see the notes after them.", "structure": {"cell": {"a": 5.508, "c": 26.263}, "sites": [["Ca", "3a", 0, 0, 0], ["La", "6c", 0, 0, 0.1446], ["Zn", "3b", 0, 0, 0.5], ["Zn", "6c", 0, 0, 0.3345], ["Zn", "18h", 0.1658, 0.8342, 0.2542]], "relaxed_in": "r²SCAN", "starting_structure": "a calculated one from the Alexandria database"}, "values": {"filled_shells": {"La 5d": {"electrons_per_atom": 3.1, "centre_eV": -1.85, "lower_mark_eV": -5.8, "upper_mark_eV": -0.3}, "La 4f": {"electrons_per_atom": 0.2, "centre_eV": -1.14, "lower_mark_eV": -4.8, "upper_mark_eV": -0.1}, "Zn 3d": {"electrons_per_atom": 10.0, "centre_eV": -7.39, "lower_mark_eV": -7.9, "upper_mark_eV": -7.0}}, "states_at_the_fermi_level_per_eV_per_atom": 0.53, "mean_states_per_eV_per_atom_in_ranges_from_the_fermi_level": {"−1.5 to 0 eV": 0.49, "−0.3 to 0 eV": 0.52, "0 to 0.3 eV": 0.53, "0 to 1.5 eV": 0.46}, "shares_at_the_fermi_level_percent": {"La 5d": 38, "Ca 3d": 10, "La 4f": 5, "Zn 3d": 2, "the rest": 46}, "states_at_the_fermi_level_per_eV_per_atom_of_its_element": {"Ca 3d": 0.62, "La 5d": 1.23, "La 4f": 0.15, "Zn 3d": 0.011}}, "ground_state": {"method": "r²SCAN", "program": "our DFT code", "energy_above_hull_meV_per_atom": 77, "magnetic_order": "none"}, "notes_on_the_results": {"notes": ["Within 1.5 eV of the Fermi level the density of states, per eV and atom and averaged over about 0.1 eV, is highest (0.61) at −0.85 eV. Within 1.5 eV of the Fermi level it is lowest (0.33) at +1.45 eV.", "The rest of the states lies in shells that aren't named, such as most elements' outer s, or in no orbital, as between the atoms. At the Fermi level it is so large that the named shells are a poor description. Most metals' empty p shells aren't projected on, so their neighbours' counts and shares take in part of that weight."]}, "run_times": {"this_property": ["Our DFT code, r²SCAN single point with density of states, 2 runs (12 atoms, 8×8×8 k-mesh, 14×14×14 k-mesh for the density of states): 76 to 81 s each on 16 vCPUs (Intel Xeon).", "Of these, the runs added for the analysis of the shells (methods run: r²SCAN) used 22 vCPU-minutes.", "Of these, the runs added for the analysis of the Fermi level (methods run: r²SCAN) used 20 vCPU-minutes.", "A calculation may also rest on runs that weren't added for it."]}}